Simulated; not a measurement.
{"property": "energy of a planar fault", "host": "BeTe", "host_structure": "zinc-blende", "fault": "shifted antiphase boundary on (1 1 0)", "series": ["The shifted antiphase boundary on (1 1 0) in zinc-blende crystals", "Planar faults in zinc-blende BeTe"], "definition": "The energy is the excess over the perfect crystal, for each unit of the fault's area. The two elements change places across the boundary, and one side is shifted by 1/4[1 -1 2], so that as built no like atoms bond. As it relaxed, its two sides moved 0.7 Å sideways from the ideal structure's.", "method": "r²SCAN, with plane waves and PAW, in a periodic cell of 60 atoms with no vacuum, and two boundaries in its 61 Å. The learned potential PET-MAD relaxed 4 shaken starts, and 4 in cells doubled in the plane. r²SCAN relaxed the ideal structure, the potential's lowest and a shake of the best, with the atoms and the cell's third vector free. No atom was added or removed. The plane waves faded out smoothly about a cutoff of 300 eV, with Gaussian smearing of 0.01 eV, and energies are taken to zero width. It was relaxed on 7×5×1 k-points, and its energy is on 12×8×1. The DFT code's search for lower electronic states ran on each final structure, and included magnetic ones. HSE06, PBEsol and LDA repeated it as single points on r²SCAN's structures, at 300, 300 and 300 eV. The structures were scaled by 0.991 for PBEsol and 0.982 for LDA, which brings the pure host to that functional's own volume. HSE06 took the coarser mesh, and its energies add r²SCAN's change from that to the finer one. TASK gave band edges alone. There is no spin–orbit coupling, and no vibration or temperature. Neighbours are listed out to 2.99 Å, or to 1.22 times the nearest one's distance if that is more.", "known_errors": "Boundaries of this sort haven't been checked against measurements. Cells half as long again moved 14 faults' energies by 1.2 mJ/m² (0.5%) on average, and at most by 9 (2.5%). A search with about three times the starts changed none of 19 boundaries drawn at random.", "fault_energy_mJ_per_m2": {"r2SCAN": 551, "HSE06": 555, "PBEsol": 565, "LDA": 608}, "agreement": "The methods agree on the sign. They span 57, or 10% of their mean size.", "band_edges": {"about": "These are one-electron levels of the repeated cell, with no exciton. Each shift is from the perfect crystal's edge, aligned by the atoms' potentials midway between faults, and a narrowing over the gap means that the bands overlap. r²SCAN looked for the edges at the crystal's valleys and along lines of the plane's zone, and the other functionals took its best k-points, which are in the cell's first two reciprocal vectors. A share is a level's within 4 Å of a fault's middle, where 27% of the atoms lie. A level that the fault binds weakly or repels depends on the faults' spacing. A shift away from the gap comes from the repetition, and a lone fault has none. Against 12 measured falls of an exciton's energy at stacking faults, HSE06's narrowing had a median error of 23% (0.03 eV). It was within 15% for six of seven faults in 4H-SiC and 78% too large for the (4,1) fault, and 31 to 52% too small in GaN, ZnO and GaAs. Other boundaries' levels weren't checked. Cells half as long again moved five narrowings by 0.02 eV (14%) on average, and more than doubled 3C-SiC's, which is polar.", "HSE06": {"perfect_gap_eV": 2.69, "narrowing_eV": 0.103, "last_filled_level": {"shift_eV": 0.07, "share_near_a_fault": 0.75, "k_in_the_plane": [0.0, 0.0]}, "first_empty_level": {"shift_eV": -0.033, "share_near_a_fault": 0.3, "k_in_the_plane": [0.0, 0.0]}}, "r2SCAN": {"perfect_gap_eV": 2.376, "narrowing_eV": 0.108, "last_filled_level": {"shift_eV": 0.069, "share_near_a_fault": 0.76, "k_in_the_plane": [0.0, 0.0]}, "first_empty_level": {"shift_eV": -0.039, "share_near_a_fault": 0.31, "k_in_the_plane": [0.0, 0.0]}}, "TASK": {"perfect_gap_eV": 3.165, "narrowing_eV": 0.128, "last_filled_level": {"shift_eV": 0.082, "share_near_a_fault": 0.78, "k_in_the_plane": [0.0, 0.0]}, "first_empty_level": {"shift_eV": -0.046, "share_near_a_fault": 0.32, "k_in_the_plane": [0.0, 0.0]}}, "agreement_on_the_narrowing": "The methods agree on the sign. They span 0.025, or 22% of their mean size."}, "at_the_fault_r2SCAN": {"energy_for_each_cell_of_the_plane_meV": 779.2, "area_of_that_cell_ang2": 22.64, "on_the_coarser_mesh_mJ_per_m2": 551, "expansion_along_the_normal_ang": 0.306, "nearest_inequivalent_atoms": [{"element": "Be", "height_ang": -5.16, "neighbours_ang": "4 Te at 2.448", "bader_charge_e": 1.56}, {"element": "Te", "height_ang": -5.15, "neighbours_ang": "2 Be at 2.449, 2 Be at 2.455", "bader_charge_e": -1.56}, {"element": "Te", "height_ang": -3.17, "neighbours_ang": "1 Be at 2.403, 2 Be at 2.426, 1 Be at 2.447", "bader_charge_e": -1.59}, {"element": "Be", "height_ang": -3.16, "neighbours_ang": "2 Te at 2.426, 2 Te at 2.454", "bader_charge_e": 1.56}, {"element": "Be", "height_ang": -1.29, "neighbours_ang": "1 Te at 2.403, 2 Te at 2.438, 1 Te at 2.558", "bader_charge_e": 1.56}, {"element": "Te", "height_ang": -1.15, "neighbours_ang": "2 Be at 2.438, 1 Be at 2.453, 1 Be at 2.558", "bader_charge_e": -1.54}]}, "starts_on_the_coarser_mesh_r2SCAN": [{"start": "the ideal structure", "atoms": 60, "energy_mJ_per_m2": 551, "sideways_move_from_the_ideal_ang": 0.65, "ended": "as the one given"}, {"start": "the potential's lowest", "atoms": 60, "energy_mJ_per_m2": 552, "sideways_move_from_the_ideal_ang": 0.65}, {"start": "a shake of the best", "atoms": 60, "energy_mJ_per_m2": 551, "sideways_move_from_the_ideal_ang": 0.65}], "perfect_crystal_r2SCAN": {"space_group": "F-43m (216)", "unstrained_cell_to_which_the_indices_refer": {"a_ang": 5.658, "b_ang": 5.658, "c_ang": 5.658, "alpha": 90.0, "beta": 90.0, "gamma": 90.0}, "bulk_modulus_at_fixed_shape_and_sites_GPa": 59, "unstrained_gap_eV": 2.38, "atoms": [{"element": "Be", "neighbours_ang": "4 Te at 2.450", "bader_charge_e": 1.56}, {"element": "Te", "neighbours_ang": "4 Be at 2.450", "bader_charge_e": -1.56}]}, "structure_r2SCAN": {"space_group": "Pmmn (59)", "cell_ang": [[4.001, 0.0, 0.0], [0.0, 5.658, 0.0], [0.0, 0.0, 60.625]], "atoms_ang": ["Be 2.000 3.155 0.684", "Te 0.000 4.569 0.685", "Be 0.000 0.326 2.686", "Te 2.000 1.740 2.684", "Be 2.000 3.156 4.683", "Te 0.000 4.570 4.688", "Be 0.000 0.326 6.690", "Te 2.000 1.741 6.683", "Be 2.000 3.158 8.679", "Te 0.000 4.570 8.695", "Be 0.000 0.357 10.680", "Te 2.000 1.729 10.666", "Be 2.000 3.222 12.549", "Te 0.000 4.608 12.689", "Te 2.000 2.465 14.992", "Be 0.000 3.851 15.132", "Te 0.000 -0.314 17.015", "Be 2.000 1.058 17.001", "Te 2.000 2.503 18.986", "Be 0.000 3.914 19.002", "Te 0.000 -0.327 20.998", "Be 2.000 1.088 20.991", "Te 2.000 2.502 22.993", "Be 0.000 3.917 22.997", "Te 0.000 -0.326 24.996", "Be 2.000 1.089 24.995", "Te 2.000 2.503 26.996", "Be 0.000 3.918 26.996", "Te 0.000 -0.326 28.997", "Be 2.000 1.089 28.997", "Te 2.000 2.503 30.997", "Be 0.000 3.918 30.997", "Te 0.000 -0.326 32.997", "Be 2.000 1.089 32.998", "Te 2.000 2.502 35.000", "Be 0.000 3.917 34.996", "Te 0.000 -0.327 36.995", "Be 2.000 1.088 37.003", "Te 2.000 2.503 39.007", "Be 0.000 3.914 38.992", "Te 0.000 -0.314 40.979", "Be 2.000 1.058 40.992", "Te 2.000 2.465 43.002", "Be 0.000 3.851 42.861", "Be 2.000 3.222 45.445", "Te 0.000 4.608 45.305", "Be 0.000 0.357 47.314", "Te 2.000 1.729 47.328", "Be 2.000 3.158 49.314", "Te 0.000 4.570 49.299", "Be 0.000 0.326 51.304", "Te 2.000 1.741 51.311", "Be 2.000 3.156 53.310", "Te 0.000 4.570 53.306", "Be 0.000 0.326 55.308", "Te 2.000 1.740 55.309", "Be 2.000 3.155 57.309", "Te 0.000 4.569 57.309", "Be 0.000 0.326 59.309", "Te 2.000 1.740 59.309"]}, "run_times": ["r²SCAN relaxation of the perfect crystal, in the DFT code (2 atoms): 7 s on 8 vCPUs (AMD EPYC).", "a search of a boundary's structures on the learned potential PET-MAD (60 atoms): 56 s on 16 vCPUs (AMD EPYC).", "r²SCAN relaxation of a fault, with single points of it and of the perfect crystal, in the DFT code (60 atoms): 611 s on 16 vCPUs (AMD EPYC).", "HSE06 single points on r²SCAN's structures, in the DFT code (60 atoms): 684 s on 16 vCPUs (Intel Xeon).", "PBEsol search for the perfect crystal's volume, in the DFT code (2 atoms): 5 s on 8 vCPUs (AMD EPYC).", "PBEsol single points on r²SCAN's structures, in the DFT code (60 atoms): 108 s on 16 vCPUs (AMD EPYC).", "LDA search for the perfect crystal's volume, in the DFT code (2 atoms): 4 s on 8 vCPUs (AMD EPYC).", "LDA single points on r²SCAN's structures, in the DFT code (60 atoms): 459 s on 16 vCPUs (Intel Xeon).", "TASK single points on r²SCAN's structures, in the DFT code (60 atoms): 520 s on 16 vCPUs (Intel Xeon)."]}